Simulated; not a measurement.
{"formula": "RbTlHfBr6", "space_group": "P-31c", "property": "orbital make-up of the electronic states", "method": {"name": "r²SCAN+rVV10, with Löwdin's projections of the states", "program": "our DFT code", "known_error": "In our tests on 61 crystals, our DFT code and VASP agreed within 0.05 eV on a centre and 1 point on a share nine times in ten, but another choice of orbitals often changes a share by 10 to 60% of itself, and typically moves a centre by 0.1 eV, or by 0.3 for an early metal's d and 0.7 for a metal's p."}, "notes": ["Our DFT code projects the states on free atoms' orbitals, made orthogonal by Löwdin's method, and our own script averages over energy, so counts and shares are approximate.", "A shell's centre is the mean energy of the middle 80% of its filled states, over all its element's atoms, and its marks are the means around their 10% and 90% points. Its count includes its share of the bonds, so a formally empty shell has one too.", "Energies are from the valence-band top, and states are counted down to −17 eV. A shell may have gaps between its marks, so its centre is a mean and needn't be a level. Weight in a distant band can pull a mark far out, and the centre too.", "The shares of the highest filled and the lowest empty state are means over any states that are degenerate with them. Those within 0.3 eV can differ, since a flatter band nearby can outweigh that state.", "The rest of the states lies in shells that aren't named, such as most elements' outer s, or in no orbital, as between the atoms. Most metals' empty p shells aren't projected on, so their neighbours' counts and shares take in part of that weight.", "These states are calculated without spin–orbit coupling, which would split Br 4p, Hf 5d, Rb 4p and Tl 6p.", "The remaining notes are on the crystal's structure and ground state.", "The gap of a halide in r²SCAN+rVV10 is typically 25 to 35% too narrow, by our tests.", "With spin–orbit coupling a gap in r²SCAN+rVV10 is usually too narrow, so it needn't be nearer the real one than the gap without."], "structure": {"cell": {"a": 7.946, "c": 12.409}, "sites": [["Rb", "2b", 0, 0, 0], ["Tl", "2c", "1/3", "2/3", 0.25], ["Hf", "2d", "2/3", "1/3", 0.25], ["Br", "12i", 0.0628, 0.4011, 0.6281]], "relaxed_in": "r²SCAN+rVV10", "starting_structure": "a calculated one from the Alexandria database"}, "values": {"filled_shells": {"Rb 4p": {"electrons_per_atom": 6.0, "centre_eV": -9.35, "lower_mark_eV": -9.4, "upper_mark_eV": -9.3}, "Tl 6s": {"electrons_per_atom": 2.0, "centre_eV": -3.02, "lower_mark_eV": -4.1, "upper_mark_eV": 0.0}, "Tl 6p": {"electrons_per_atom": 0.8, "centre_eV": null, "lower_mark_eV": null, "upper_mark_eV": -0.8}, "Hf 5d": {"electrons_per_atom": 2.5, "centre_eV": null, "lower_mark_eV": null, "upper_mark_eV": -1.5}, "Br 4p": {"electrons_per_atom": 5.4, "centre_eV": -1.47, "lower_mark_eV": -2.9, "upper_mark_eV": -0.3}}, "shares_within_0.3_eV_of_the_valence_band_top_percent": {"Br 4p": 83, "Tl 6s": 14, "Hf 5d": 2, "the rest": 1}, "shares_within_0.3_eV_of_the_conduction_band_bottom_percent": {"Hf 5d": 75, "Br 4p": 16, "Tl 6p": 4, "the rest": 5}, "shares_of_the_highest_filled_state_percent": {"Br 4p": 73, "Tl 6s": 23, "Hf 5d": 3, "the rest": 1}, "shares_of_the_lowest_empty_state_percent": {"Hf 5d": 76, "Br 4p": 12, "Tl 6p": 6, "the rest": 5}}, "ground_state": {"method": "r²SCAN+rVV10", "program": "our DFT code", "energy_above_hull_meV_per_atom": 76, "magnetic_order": "none"}, "notes_on_the_results": {"notes": ["Part of Tl 6p lies far down, among the s bands, which pull its lower mark down to −13.8 eV, and can pull its centre too, which comes out at −3.90 eV, so neither is given as a value.", "Part of Hf 5d lies far down, among the s bands, which pull its lower mark down to −11.7 eV, and can pull its centre too, which comes out at −3.06 eV, so neither is given as a value.", "The highest energy at which Rb 4p holds most of the states is −9.33 eV, and the next band begins 5.10 eV above that."]}, "run_times": {"this_property": ["Our DFT code, r²SCAN+rVV10 single point with density of states (18 atoms, 48 k-points, 320-point k-mesh for the density of states): 50 s on 16 vCPUs (Intel Xeon)."]}}